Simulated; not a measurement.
{"formula": "BiMgVO5", "space_group": "P2_1/c", "property": "point defect", "of": {"defect": "Cr on Mg's site"}, "method": {"name": "HSE06 supercell at one k-point, with the atoms held where r²SCAN left them after a search in PBEsol, and corrected for its size", "program": "VASP 6.6.1, with our DFT code for the band gap and the permittivities, and pydefect 0.10.1 for the correction", "known_error": "Twelve levels of V to Ni in five semiconductors, none an oxide or halide, lay 0.2 eV too near the valence band on average and up to 0.75."}, "notes": ["Charges from +4 to 0 were calculated, in a supercell of 96 atoms whose images lie 10.4 Å apart. There, at one mean-value k-point, away from Γ, VASP relaxed 33 defect structures with PBEsol, and then, with r²SCAN, the best at each charge that the defect held. A relaxation stops, often at its first step in the second functional, once it is predicted to gain under 4 meV more in the first or 8 meV in the second, and that gain is counted. One that runs out of steps may have up to 50 meV left. The size correction (after Kumagai and Oba) uses a static permittivity of 9 to 22 by axis.", "Only the nearest neighbours are listed, so longer bonds may be left out.", "In such a compound of Bi and V, HSE06's gap may be too wide as well as too narrow, and the levels' depths err with it.", "The remaining notes are on the crystal's structure and ground state.", "With spin–orbit coupling a gap in r²SCAN is usually too narrow, so it needn't be nearer the real one than the gap without."], "caution": "Some of these results are doubtful; see the notes after them.", "values": {"host_band_gap_eV": 4.4, "stable_charges": [2, 1, 0], "further_charges_may_be_stable": true, "transition_levels": [{"charges": "+2/+1", "above_valence_band_eV": 0.58, "below_conduction_band_eV": 3.82}, {"charges": "+1/0", "above_valence_band_eV": 3.73, "below_conduction_band_eV": 0.67}]}, "structure": {"cell": {"a": 5.31, "b": 11.605, "c": 7.847, "beta": 113.03}, "sites": [["Bi", "4e", 0.0656, 0.0947, 0.1796], ["Mg", "4e", 0.4491, 0.079, 0.8236], ["V", "4e", 0.1897, 0.6492, 0.9732], ["O", "4e", 0.1493, 0.1729, 0.6311], ["O", "4e", 0.2373, 0.0261, 0.9837], ["O", "4e", 0.2569, 0.5731, 0.1741], ["O", "4e", 0.2958, 0.5699, 0.8261], ["O", "4e", 0.3261, 0.7145, 0.5155]], "relaxed_in": "r²SCAN", "starting_structure": "a calculated one from the Materials Project"}, "ground_state": {"method": "r²SCAN", "program": "our DFT code", "energy_above_hull_meV_per_atom": 0, "magnetic_order": "none"}, "notes_on_the_results": {"notes": ["VASP then ran HSE06 on five of the defect's structures and on the perfect cell, with the atoms held. Those are the states that were stable in r²SCAN or might become so, with any other spin that lay lowest in PBEsol but that neither of the two could hold, and the hybrid hasn't tested any other charge. The valence-band top is the perfect cell's highest level, moved by r²SCAN's step from its k-point to the true top, and the gap of 4.4 eV is HSE06's by our DFT code. These values leave out spin–orbit coupling, which narrows the ground state's gap by 0.11 eV.", "As the Fermi level rises through the gap, the defect's charge goes from +2 to +1, then 0. (+2/+1) lies 0.58 eV above the valence-band top and 3.82 eV below the conduction-band bottom. (+1/0) lies 3.73 eV above the valence-band top and 0.67 eV below the conduction-band bottom. No negative state was found to be stable in the gap.", "Counting from the valence-band top, the study from r²SCAN's energies, in the same gap, has (+3/+2) at 0.39 eV; (+2/+1) at 0.99 eV; (+1/0) at 3.58 eV.", "At a charge of +2, with two unpaired electrons and 89% of the atoms' spin on one Cr, it has 6 O at 1.86 to 1.99 Å, where Mg had 6 O at 2.03 to 2.14 Å. At a charge of +1, with three unpaired electrons and 94% of the atoms' spin on one Cr, it has 6 O at 1.96 to 2.01 Å, where Mg had 6 O at 2.03 to 2.14 Å. At a charge of 0, with four unpaired electrons and 70% of the atoms' spin on one Cr, it has 6 O at 1.97 to 2.05 Å, where Mg had 6 O at 2.03 to 2.14 Å.", "At a charge of 0, HSE06 leaves a force of 2.6 eV/Å, net of any in the perfect cell, on an atom, so that state might gain up to some tenths of an eV by relaxing.", "At a charge of +2 and 0 at least one starting structure didn't settle, or rearranged the whole cell, and is left out. Where Cr has a partly filled d or f shell, its levels are less sure, since its structures and spins come from semilocal functionals, and a hybrid too can misplace such a shell. No run was made at a negative charge, since the search stops where PBEsol shows no level of the defect's own for more electrons, so such a state isn't ruled out.", "The remaining notes are on the crystal's structure and ground state.", "Learned potentials relaxed some other structures of this formula and put them higher, and DFT didn't calculate them, so one may still be lower.", "The ground state's band edges weren't searched for again with spin–orbit coupling, so its gap with that may be too wide.", "Without spin–orbit coupling, a wide gap in r²SCAN of an oxide of Bi is typically within about 10% of the measured edge of absorption."]}, "run_times": {"this_property": ["Our DFT code, r²SCAN single point (32 atoms, 24 k-points): 20 s on 4 vCPUs (AMD EPYC).", "Our DFT code, HSE06 single point with band energies (32 atoms, 12 k-points, bands at 5 k-points): 3.6 min on 16 vCPUs (AMD EPYC).", "Our DFT code, r²SCAN single point with band energies (32 atoms, 48 k-points, bands at 4 k-points): 12 s on 16 vCPUs (AMD EPYC).", "Our DFT code, r²SCAN DFPT Γ-point phonons, permittivity and Born charges with their ground state (32 atoms, 24 k-points, further k-points of its own for the field's response): 99 s on 16 vCPUs (AMD EPYC).", "pydefect, finite-size charge corrections, 27 runs: 2 to 3 s each on 4 vCPUs, summing to 67 s.", "Its runs, timed or not, include those on the perfect crystal, and the semilocal search for the defect's structures."]}}